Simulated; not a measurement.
{"formula": "NiMn5Br12", "space_group": "C2/m", "property": "relaxed structure and formation energy", "method": {"name": "r²SCAN+U+rVV10 (U = 2.4 eV on Ni and 1.7 eV on Mn)", "program": "dft", "known_error": "On oxides and halides with a U in our tests, it missed measured formation enthalpies by 0.03 eV per atom and volumes by 2% on average. Its competing phases and elements may have used any of our builds. Put on one zero, their energies agreed within 0.13 meV per atom in nine of ten, but about one magnetic run in fifty ended in another state."}, "notes": ["A learned potential took the relaxation's first steps, and DFT finished it. No distortion of lower symmetry was looked for, except any that an order of spins or orbitals brings, so the crystal may be unstable against one.", "The hull is built from a list of measured and predicted phases of these elements, in the same method. Most of those were relaxed by a learned potential and then loosely by DFT, which in a few left the potential's cell as it was.", "The energies of the metals with a U, and of O₂, F₂ and Cl₂, each have a shift that is fitted to measured formation enthalpies.", "A label such as Mn1 counts that element's sites, in the structure's order.", "The formation energy is relative to Ni's fitted energy, Mn's fitted energy and solid Br₂.", "Our list of phases has no other structure of this formula, so none was compared.", "In our tests on five chlorides and bromides, the gap in r²SCAN with a U was up to 1.5 eV too narrow.", "r²SCAN+U+rVV10 can choose the wrong magnetic order, or give one to a crystal that really has none."], "caution": "Some of these results are doubtful; see the notes after them.", "values": {"formation_energy_eV_per_atom": -1.156, "energy_above_hull_meV_per_atom": 5, "band_gap_eV": 2.31, "density_g_per_cm3": 4.52, "volume_Å3_per_atom": 26.36, "magnetic_order": "ferrimagnetic", "kind_of_order_is_decided_in_this_method": false, "net_moment_μB_per_formula_unit": 13.0, "dimensions_of_bonding": 2, "is_polar": false, "nearest_neighbours_Å": {"Ni–Br": 2.58, "Mn–Br": 2.68}, "neighbours": {"Ni": "6 Br at 2.58 Å [NiBr₆ octahedron]", "Mn1, Mn2 and Mn3": "6 Br at 2.68 to 2.70 Å [MnBr₆ octahedron, angles 85 to 93°]", "Br1 and Br4": "3 Mn at 2.68 to 2.69 Å", "Br2 and Br3": "1 Ni at 2.58 Å and 2 Mn at 2.70 Å"}, "shortest_distances_of_other_pairs_Å": {"Mn–Mn": 3.82, "Ni–Mn": 3.83}, "lowest_mixture_of_other_formulas": [{"formula": "MnBr2", "space_group": "P-3m1", "share_of_atoms": 0.833, "formation_energy_eV_per_atom": -1.259, "structure_is_from": "the Materials Project"}, {"formula": "NiBr2", "space_group": "R-3m", "share_of_atoms": 0.167, "formation_energy_eV_per_atom": -0.666, "structure_is_from": "the Materials Project"}], "energy_above_that_mixture_meV_per_atom": 5}, "structure": {"cell": {"a": 6.628, "b": 11.48, "c": 12.668, "beta": 100.04}, "sites": [["Ni", "2a", 0, 0, 0], ["Mn", "2d", 0, 0.5, 0.5], ["Mn", "4g", 0, 0.3333, 0], ["Mn", "4h", 0, 0.1669, 0.5], ["Br", "4i", 0.1262, 0, 0.3778], ["Br", "4i", 0.2802, 0, 0.8818], ["Br", "8j", 0.1992, 0.1598, 0.1182], ["Br", "8j", 0.1255, 0.3332, 0.3769]], "relaxed_in": "r²SCAN+U+rVV10 (U = 2.4 eV on Ni and 1.7 eV on Mn)", "before_relaxation": {"source": "a guess, made by putting other elements into another crystal's structure, and relaxing or resizing it with learned potentials", "space_group": "C2/m", "cell": {"a": 6.679, "b": 11.576, "c": 13.985, "beta": 90.06}, "sites": [["Ni", "2a", 0, 0, 0], ["Mn", "2d", 0, 0.5, 0.5], ["Mn", "4g", 0, 0.3334, 0], ["Mn", "4h", 0, 0.1665, 0.5], ["Br", "4i", 0.1661, 0, 0.392], ["Br", "4i", 0.3196, 0, 0.8958], ["Br", "8j", 0.1598, 0.1597, 0.1045], ["Br", "8j", 0.1665, 0.3333, 0.3918]]}}, "notes_on_the_results": {"notes": ["Through its 6 Br, Ni shares edges with 6 Mn. Through their 6 Br, Mn1 and Mn3 each share edges with 6 Mn. Through its 6 Br, Mn2 shares edges with 3 Ni and 3 Mn.", "The strongest bonds, judged by their lengths, form layers, and the shortest contact between those is Br–Br at 3.87 Å.", "The magnetic order is undecided, since the lowest states are too close to rank with confidence.", "Occupations of the d shells' natural orbitals, out of 1 for each spin, with U = 1.7 eV on Mn and 2.4 eV on Ni: Ni, majority 1.00 × 5 and minority 1.00 × 3, 0.19 × 2; Mn1, majority 1.00 × 5 and minority 0.10 × 2, 0.02 × 3; Mn2, majority 1.00 × 5 and minority 0.10 × 2, 0.02 × 3; Mn3, majority 1.00 × 5 and minority 0.10 × 2, 0.02 × 3.", "Whether the band gap is direct is left open, since the calculated cell is nearly 3 copies of a smaller one, whose bands it folds together."]}, "run_times": {"relaxation_and_ground_state": ["The learned potential PET-OMat, first guess at the structure, which DFT may not use (18 atoms): 7 s on 4 vCPUs (Intel Xeon).", "r²SCAN+U+rVV10 single point (18 atoms, 16 k-points, spin-polarised): 44 s on 4 vCPUs (Intel Xeon).", "r²SCAN+U+rVV10 single point, 53 runs (spin-polarised, light settings): from 7 s (18 atoms, 60 k-points) to 39 s (36 atoms, 12 k-points) on 16 vCPUs, summing to 15 min.", "r²SCAN+U+rVV10 relaxation, 7 runs (spin-polarised): from 19 s (18 atoms, 24 k-points, 2 steps) to 1.9 min (36 atoms, 48 k-points, 4 steps) on 16 vCPUs, summing to 6.0 min.", "r²SCAN+U+rVV10 single point with band energies, 2 runs (18 atoms, 96 k-points, spin-polarised): 33 s (bands at 82 k-points) and 97 s (bands at 58 k-points) on 16 vCPUs.", "Together these used 6.3 vCPU-hours."]}}